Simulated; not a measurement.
{"formula": "Ag7PS6", "space_group": "P2_13", "property": "point defect", "of": {"defect": "N on S's site", "site": ["S", "12b", 0.1065, 0.6219, 0.1153]}, "method": {"name": "r²SCAN supercell at one k-point, searched from several starting structures in PBEsol, corrected for its size, and set against HSE06's band edges", "program": "VASP 6.6.1, with our DFT code for the band edges and the permittivity, and pydefect 0.10.1 for the correction", "known_error": "Twenty-four acceptors' levels were 0.26 eV from measured ones on average, and mostly too deep; formation energies were 0.5 eV off for Schottky and Frenkel pairs, nearly all in halides, and a like calculation of neutral oxygen vacancies was 0.8 eV off."}, "notes": ["N₂ is taken as no richer than at 1000 K and 1 bar, and all else is at 0 K.", "Only the nearest neighbours are listed, so longer bonds may be left out.", "The remaining notes are on the crystal's structure and ground state.", "r²SCAN puts Cu's and Ag's filled d levels too high, so such a compound's gap is typically 0.6 to 1.1 eV too narrow, and can close."], "caution": "Some of these results are doubtful; see the notes after them.", "structure": {"cell": {"a": 10.433}, "sites": [["Ag", "4a", 0.0983, 0.0983, 0.0983], ["Ag", "12b", 0.016, 0.3499, 0.3226], ["Ag", "12b", 0.0265, 0.762, 0.7608], ["P", "4a", 0.4982, 0.4982, 0.4982], ["S", "4a", 0.2317, 0.2317, 0.2317], ["S", "4a", 0.6132, 0.6132, 0.6132], ["S", "4a", 0.9655, 0.9655, 0.9655], ["S", "12b", 0.1065, 0.6219, 0.1153]], "relaxed_in": "r²SCAN", "starting_structure": "a calculated one from the Materials Project"}, "values": {"host_band_gap_eV": 1.97, "stable_charges": [0, -1], "transition_levels": [{"charges": "0/-1", "above_valence_band_eV": 0.12, "below_conduction_band_eV": 1.85, "kind": "shallow acceptor"}], "formation_energy_with_fermi_level_at_valence_band_top_eV": {"+1": 3.26, "0": 3.16, "-1": 3.28}, "formation_energy_with_fermi_level_in_mid_gap_eV": 2.3, "growth_for_these_energies": {"favours_the_defect": "most", "chemical_potentials_from_elements_at_0_K_eV": {"N": -1.03, "S": -0.46}, "in_equilibrium_with": ["elemental Ag", "N₂ gas at 1000 K and 1 bar", "solid Ag₃PS₄ from the Materials Project"]}}, "ground_state": {"method": "r²SCAN", "program": "our DFT code", "energy_above_hull_meV_per_atom": 0, "magnetic_order": "none"}, "notes_on_the_results": {"notes": ["Charges from +1 to −1 were calculated, in a supercell of 56 atoms whose images lie 10.4 Å apart. There, at one mean-value k-point, away from Γ, VASP relaxed eleven defect structures with PBEsol, and then, with r²SCAN, the best at each charge that the defect held. A relaxation stops, often at its first step in the second functional, once it is predicted to gain under 4 meV more in the first or 8 meV in the second, and that gain is counted. One that runs out of steps may have up to 50 meV left. The size correction (after Kumagai and Oba) uses a static permittivity of 15.8. Of three sites it is on the one that is lowest at a charge of −1, by 2.02 and 2.09 eV in PBEsol. Its other charges were started only there, and on another site its levels may differ. Of the four sites that S has, only three were calculated.", "Aligned by the mean electrostatic potential, HSE06's valence-band top lies 0.50 eV below r²SCAN's, and its conduction-band bottom 0.14 eV above r²SCAN's, whose gap is 1.33 eV with the supercell's settings. Unless it is said below, a deep level stays put while those edges move, so its depth changes by that edge's shift.", "The level (0/−1) is shallow: no deeper state of its hole was found by a search that began in PBEsol, and a hydrogen-like model with a calculated band mass of 2.1 free-electron masses binds it by roughly 0.12 eV. No positive state was found to be stable in the gap (though +1 misses by only 0.10 eV).", "At a charge of −1, it has 1 P at 1.57 Å and 3 Ag at 2.25 to 2.31 Å, where S had 1 P at 2.06 Å and 3 Ag at 2.51 to 2.78 Å, and lies 0.3 Å off the site.", "At a charge of +1 it or the atoms near it can rearrange, but the best such structure that was found misses being stable by 0.10 eV where it comes nearest: it has 1 P at 1.59 Å and 3 Ag at 2.25 to 2.36 Å, where S had 1 P at 2.06 Å and 3 Ag at 2.51 to 2.78 Å, and lies 0.3 Å off the site, and one Ag atom has moved 0.9 Å towards the defect's site.", "At a charge of +1 at least one starting structure didn't settle, or rearranged the whole cell, and is left out."]}, "run_times": {"this_property": ["Our DFT code, r²SCAN single point (56 atoms, 3×3×3 k-mesh): 22 s on 16 vCPUs (AMD EPYC).", "Our DFT code, HSE06 single point with band energies (56 atoms, 4 k-points, bands at 2 k-points): 5.5 min on 32 vCPUs (AMD EPYC).", "Our DFT code, r²SCAN single point with band energies (56 atoms, 3×3×3 k-mesh, bands at 4 k-points): 27 s on 16 vCPUs (AMD EPYC).", "Our DFT code, r²SCAN DFPT Γ-point phonons, permittivity and Born charges with their ground state (56 atoms, 3×3×3 k-mesh, further k-points of its own for the field's response): 13 min on 16 vCPUs (AMD EPYC).", "Our DFT code, r²SCAN DFPT Γ-point phonons with their ground state (56 atoms, 5×5×5 k-mesh): 32 min on 16 vCPUs (AMD EPYC).", "pydefect, finite-size charge corrections, 10 runs: 2 to 3 s each on 4 vCPUs, summing to 24 s.", "Its runs, timed or not, include those on the perfect crystal, and any on an element, but not those behind its hull of competing phases."]}}